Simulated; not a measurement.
{"formula": "Fe2PoCl8", "space_group": "C2/m", "property": "magnetic ground state among collinear orders", "method": {"name": "r²SCAN+U+rVV10 (U = 2.5 eV on Fe)", "program": "dft", "known_error": "On oxides and halides with a U in our tests, it told rightly whether a magnet has a net moment or is an antiferromagnet in 158 of 184, missed measured ordered moments by 0.3 μB on average, and gave an order to 10 of 11 that really have none."}, "notes": ["The moments are spins alone, and a site's is that within a sphere whose radius is about 0.4 of its atom's shortest bond.", "A label such as Cl1 counts that element's sites, in the structure's order.", "The values with spin–orbit coupling rest on a further run, with no atom moved and the spins started along c. All the others leave it out.", "Nearly all the compounds of Po from which the hull is built are copies of like elements' compounds, so a missing competing phase is likelier than usual.", "Without spin–orbit coupling, the gap in r²SCAN+U+rVV10 of a compound of Pb, Bi or Po can be far wider than the real one, as it is in PbTe and Bi₂Te₃.", "With spin–orbit coupling a gap in r²SCAN+U+rVV10 is usually too narrow, so it needn't be nearer the real one than the gap without."], "caution": "Some of these results are doubtful; see the notes after them.", "values": {"magnetic_order": "antiferromagnetic", "kind_of_order_is_decided_in_this_method": true, "net_moment_μB_per_formula_unit": 0.0, "site_moments_μB": {"Fe": [3.42, -3.42], "Cl1": [0.03, -0.03], "Cl2": [0.08, -0.08]}, "with_spin_orbit": {"sizes_of_spin_moments_μB": {"Fe": 3.42}}, "without_it_on_the_same_k_points": {"sizes_of_spin_moments_μB": {"Fe": 3.42}}, "list_of_orders": [{"order": "the ground state's order (spins opposed in none of the Fe–Fe pairs at 4.16 Å, all at 4.97 Å and all at 6.24 Å)", "energy_meV_per_magnetic_atom": -0.9}, {"order": "spins opposed in none of the Fe–Fe pairs at 4.16 Å, all at 4.97 Å and none at 6.24 Å", "energy_meV_per_magnetic_atom": -0.9}, {"order": "spins opposed in half of the Fe–Fe pairs at 4.16 Å, all at 4.97 Å and none at 6.24 Å", "energy_meV_per_magnetic_atom": -0.8}, {"order": "spins opposed in all of the Fe–Fe pairs at 4.16 Å, none at 4.97 Å and none at 6.24 Å", "energy_meV_per_magnetic_atom": -0.7}, {"order": "parallel spins", "energy_meV_per_magnetic_atom": 0}]}, "structure": {"cell": {"a": 13.237, "b": 7.198, "c": 6.238, "beta": 91.51}, "sites": [["Fe", "4i", 0.1842, 0, 0.5892], ["Po", "2a", 0, 0, 0], ["Cl", "4i", 0.1748, 0, 0.2144], ["Cl", "4i", 0.34, 0, 0.7143], ["Cl", "8j", 0.0799, 0.2405, 0.7391]], "relaxed_in": "r²SCAN+U+rVV10 (U = 2.5 eV on Fe)", "starting_structure": "a guess, made by putting other elements into another crystal's structure, with its cell estimated from like compounds, by learned potentials and a fit to DFT's volumes"}, "ground_state": {"method": "r²SCAN+U+rVV10", "program": "dft", "energy_above_hull_meV_per_atom": 120}, "notes_on_the_results": {"notes": ["By their coarse meshes of k-points, the list's energies can be several meV off.", "The lowest orders that were compared lie within 1 meV per magnetic atom of each other, so in this method the crystal would order only below about 10 K, if at all, unless other pairs of spins couple more strongly.", "The crystal's relaxation moved far from the starting structure.", "Spins are parallel out to 4.16 Å, and opposed in all of the Fe–Fe pairs at 4.97 Å and in all at 6.24 Å.", "This is the lowest state found from 18 collinear starts. The list's distances and energies, per Fe, are from rougher runs with fewer k-points, on the structure relaxed from parallel spins. With the full k-points, and relaxed only where that promised a gain, this state lies 0.9 meV per Fe below parallel spins. Relaxing this order promised next to no gain, so its structure is the one to which the parallel start relaxed. The list leaves out further states, from −0.6 up.", "The electrons with a U may settle in several states, and this is the lowest that a search found in this cell."]}}